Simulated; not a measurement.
{"formula": "ZnMnF5", "space_group": "P2_1/c", "property": "relaxed structure and formation energy", "method": {"name": "r²SCAN+U (U = 1.7 eV on Mn)", "program": "dft", "known_error": "On oxides and halides with a U in our tests, it missed measured formation enthalpies by 0.03 eV per atom and volumes by 1% on average. Its competing phases and elements may have used any of our builds. Put on one zero, their energies agreed within 0.13 meV per atom in nine of ten, but about one magnetic run in fifty ended in another state."}, "notes": ["The hull is built from a list of measured and predicted phases of these elements, in the same method. Most of those were relaxed by a learned potential and then loosely by DFT, which in a few left the potential's cell as it was.", "The energies of the metals with a U, and of O₂, F₂ and Cl₂, each have a shift that is fitted to measured formation enthalpies.", "In our tests on fluorides of Cr and Co, the method favoured the metal's higher valence by about 0.2 eV per metal atom, which bears on the energy above the hull.", "A label such as F1 counts that element's sites, in the structure's order.", "The formation energy is relative to hcp Zn, Mn's fitted energy and F₂'s fitted energy.", "Its gap is called direct or indirect in the zone of the magnetic cell, which is twice as large as the crystal's primitive cell and folds its bands.", "In our tests on five chlorides and bromides, the gap in r²SCAN with a U was up to 1.5 eV too narrow. We have tested no fluoride, whose gap may be several eV too narrow.", "r²SCAN+U can choose the wrong magnetic order, or give one to a crystal that really has none."], "caution": "Some of these results are doubtful; see the notes after them.", "values": {"formation_energy_eV_per_atom": -2.668, "energy_above_hull_meV_per_atom": 34, "band_gap_eV": 2.08, "gap_is_direct": false, "least_direct_gap_eV": 2.11, "density_g_per_cm3": 4.15, "volume_Å3_per_atom": 12.32, "magnetic_order": "antiferromagnetic", "kind_of_order_is_decided_in_this_method": true, "net_moment_μB_per_formula_unit": 0.0, "dimensions_of_bonding": 3, "is_polar": false, "nearest_neighbours_Å": {"Mn–F": 1.81, "Zn–F": 1.97}, "neighbours": {"Zn": "6 F at 1.97 to 2.19 Å [ZnF₆ octahedron, uneven bonds, angles 73 to 115°]", "Mn": "6 F (4 at 1.81 to 1.89 and 2 at 2.12 to 2.17 Å) [MnF₆ octahedron, uneven bonds, angles 79 to 100°]", "F1, F3 and F5": "1 Mn at 1.81 to 1.89 Å and 1 Zn at 1.97 to 2.01 Å (Mn–F–Zn 138 to 170°)", "F2": "1 Mn at 1.88 Å and 2 Zn at 2.08 and 2.19 Å", "F4": "1 Zn at 2.02 Å and 2 Mn at 2.12 and 2.17 Å"}, "shortest_distances_of_other_pairs_Å": {"Zn–Mn": 3.21, "Zn–Zn": 3.44, "Mn–Mn": 3.88}, "lowest_mixture_of_other_formulas": [{"formula": "MnF3", "space_group": "C2/c", "share_of_atoms": 0.571, "formation_energy_eV_per_atom": -2.774, "structure_is_from": "the Materials Project"}, {"formula": "ZnF2", "space_group": "P4_2/mnm", "share_of_atoms": 0.429, "formation_energy_eV_per_atom": -2.605, "structure_is_from": "the Materials Project"}], "energy_above_that_mixture_meV_per_atom": 34}, "structure": {"cell": {"a": 5.005, "b": 9.478, "c": 7.756, "beta": 110.43}, "sites": [["Zn", "4e", 0.0264, 0.0124, 0.2268], ["Mn", "4e", 0.3873, 0.2409, 0.6272], ["F", "4e", 0.0781, 0.1215, 0.6136], ["F", "4e", 0.1412, 0.112, 1.0081], ["F", "4e", 0.3038, 0.6411, 0.3455], ["F", "4e", 0.3131, 0.161, 0.3589], ["F", "4e", 0.3752, 0.6019, 0.7487]], "relaxed_in": "r²SCAN+U (U = 1.7 eV on Mn)", "before_relaxation": {"source": "a calculated one from the Materials Project", "space_group": "P2_1/c", "cell": {"a": 5.165, "b": 9.657, "c": 7.849, "beta": 111.51}, "sites": [["Zn", "4e", 0.0247, 0.0095, 0.2532], ["Mn", "4e", 0.3891, 0.2478, 0.6021], ["F", "4e", 0.0914, 0.1185, 0.5816], ["F", "4e", 0.142, 0.1084, 0.9845], ["F", "4e", 0.3037, 0.6319, 0.3537], ["F", "4e", 0.3092, 0.1683, 0.3334], ["F", "4e", 0.3658, 0.6051, 0.7895]]}}, "notes_on_the_results": {"notes": ["DFT reaches this structure both by itself and after a learned potential has taken the relaxation's first steps. No distortion of lower symmetry was looked for, except any that an order of spins or orbitals brings, so the crystal may be unstable against one.", "Through its 6 F, Zn shares edges with 1 Zn and 1 Mn, and corners with 5 Mn. Through its 6 F, Mn shares an edge with 1 Zn, and corners with 5 Zn and 2 Mn (Mn–F–Mn 130°).", "Another structure of this formula, one from the Materials Project in space group C2/c, is level with the crystal, and its volume is about 3% larger.", "Occupations of the d shells' natural orbitals, out of 1 for each spin, with U = 1.7 eV on Mn: Mn, majority 0.99 × 3, 0.98, 0.35 and minority 0.21, 0.12, 0.09, 0.06 × 2.", "The electrons with a U may settle in several states, and this is the lowest that a search found in this cell."]}, "run_times": {"relaxation_and_ground_state": ["The learned potential PET-OMat, first guess at the structure, which DFT may not use (28 atoms): 12 s on 4 vCPUs (Intel Xeon).", "r²SCAN+U single point, 26 runs (spin-polarised): from 6 s (28 atoms, 36 k-points, light settings) to 42 s (28 atoms, 120 k-points) on 16 vCPUs, summing to 7.8 min.", "r²SCAN+U search for the lowest filling of the orbitals, 3 runs (spin-polarised, light settings): from 43 s (56 atoms, 4 k-points) to 74 s (28 atoms, 6 k-points) on 4 vCPUs (Intel Xeon), summing to 3.0 min.", "r²SCAN+U relaxation, 2 runs (28 atoms, spin-polarised, 7 steps): 27 s (20 k-points) and 32 s (36 k-points) on 16 vCPUs (Intel Xeon).", "r²SCAN+U single point with band energies, 2 runs (56 atoms, 60 k-points, spin-polarised): 47 s (bands at 51 k-points) and 76 s (bands at 11 k-points) on 16 vCPUs.", "Together these used 3.1 vCPU-hours."]}}